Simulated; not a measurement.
{"formula": "ZnO", "space_group": "P6_3mc", "property": "a calculation that gave no result", "of": {"calculation": "a search for hops in a learned potential", "settings": {"ion": "O", "by": "interstitial"}}, "method": {"name": "a search for hops in a learned potential, for the crystal as relaxed in r²SCAN", "program": "UPET 0.3.1, and the DFT code"}, "notes": ["The remaining notes are on the crystal's structure and ground state.", "The gap of an oxide of Zn, Cd, In or tetravalent Sn in r²SCAN is often half the real one."], "structure": {"cell": {"a": 3.236, "c": 5.21}, "sites": [["Zn", "2b", "1/3", "2/3", 0], ["O", "2b", "1/3", "2/3", 0.3798]], "relaxed_in": "r²SCAN", "starting_structure": "a measured one from the Crystallography Open Database"}, "ground_state": {"method": "r²SCAN", "program": "dft", "energy_above_hull_meV_per_atom": 0, "magnetic_order": "none"}, "notes_on_the_results": {"notes": ["No barrier is given for interstitial O, since the search in the learned potential failed to reach the saddle of a hop that may decide the barrier, and a second search, in PET-OMat, gave no sound path either. So DFT had no sound path to calculate. The search ran in the learned potential PET-MAD, in a supercell of 72 atoms that repeats every 9.7 Å, with the crystal's lattice held. The interstitial and its saddles were then relaxed again in a cell of 216 atoms (14.2 Å), whose energies are given. The potential has no notion of charge. The interstitial is at (0.51, 0.26, 0.00), with 2 Zn at 1.93 Å and 1 O at 1.47 Å. Energies are counted from the interstitial's lowest form. The lowest hops are one in which 2 atoms move together, by 2.60 and 0.76 Å, with its saddle at 1.17 eV in the smaller cell; one in which 2 atoms move together, by 2.94 and 2.61 Å, at 1.23 eV in the smaller cell; one in which 2 atoms move together, by 2.94 and 2.60 Å, at 1.30 eV; one in which 2 atoms move together, by 2.94 and 0.76 Å, at 1.31 eV. A saddle that is given only for the smaller cell couldn't be followed into the larger. Of 5 candidate hops, 4 were followed to a saddle. As the potential relaxes them, without DFT, the hops that it followed to a saddle cross the crystal in all three directions at 1.17 eV, which is at best an upper limit. That figure doesn't count as a value. Halfway along, and roughly relaxed by the potential in the smaller cell, one hop whose saddle wasn't reached lies at 0.16 eV. The search broke down there, so that is no result. Every barrier, place, length and energy here, but the perfect crystal's, comes from structures that the learned potential relaxed and DFT didn't. Fixed settings of the search for hops, unless a run says otherwise: BFGS relaxes the defect's forms to 0.015 eV/Å or for 150 steps, whichever comes first. A band starts with 5 to 9 images between its ends, and has springs of 1 eV/Å² and the improved tangent. FIRE moves it to 0.3 eV/Å or for 25 steps, and then, with its top image climbing and looser limits for the others, to 0.04 eV/Å or for 80 steps. A band that passes a resting place is split there. A top image that hasn't settled is then moved on its own, by BFGS. A hop is given up if its ends relax to other places, if over 0.12 eV/Å is left on its top image, or if an atom jumps over 2.2 Å between images. In a larger cell BFGS relaxes each form and saddle to 0.01 eV/Å or for 110 steps, with a saddle kept from moving along its band. Any band still running 120 minutes into the search is stopped, and so is any relaxation at 180 minutes. Within one search, any second potential only recalculates the energies, with no atom moved, and its figures aren't given here."]}, "run_times": {"this_calculation": ["The learned potential PET-MAD, relaxations and nudged elastic bands for an interstitial's hops (73 atoms, at least 4 paths, minima and saddles relaxed again with 217 atoms): 24 min on 16 vCPUs (AMD EPYC).", "The learned potential PET-OMat, relaxations and nudged elastic bands for an interstitial's hops (73 atoms, at least 7 paths, minima and saddles relaxed again with 217 atoms): 16 min on 16 vCPUs (AMD EPYC).", "Together these used 11 vCPU-hours."]}}